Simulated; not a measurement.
{"formula": "CaIn4", "space_group": "Imma", "property": "Bader charges", "method": {"name": "r²SCAN, with Bader's analysis of the density", "program": "our DFT code", "known_error": "In our tests on over 100 crystals, our DFT code's and VASP's mean charges of an element differed by 0.01 e in the median, and by about 0.3 e at most, in perchlorates, where our DFT code's match a calculation with all the electrons."}, "notes": ["Sites are numbered by element in the order of the structure's list, and are given only where an element's atoms differ by 0.05 e or more.", "A Bader charge is not an oxidation state: in a salt it's usually smaller, and in an alloy it also counts how the atoms share the space.", "Our own script averages the atoms' charges, and gives any maximum of the density on a bond between two like atoms of a non-metal or metalloid to those atoms.", "Electrons between the atoms, as in an electride, count as an atom's unless the density has a maximum there."], "caution": "The crystal's structure or ground state is in some doubt; see the notes after the results.", "values": {"mean_charges_e": {"Ca": 1.32, "In": -0.33}, "charges_of_unlike_sites_e": {"In1": -0.38, "In2": -0.3, "In3": -0.32}, "mean_basin_volumes_Å3": {"Ca": 15.1, "In": 28.8}}, "structure": {"cell": {"a": 4.955, "b": 6.664, "c": 15.763}, "sites": [["Ca", "4e", 0, 0.25, 0.3944], ["In", "4a", 0, 0, 0], ["In", "4e", 0, 0.25, 0.6063], ["In", "8h", 0, 0.009, 0.8023]], "relaxed_in": "r²SCAN", "starting_structure": "a calculated one from the Alexandria database"}, "ground_state": {"method": "r²SCAN", "program": "our DFT code", "energy_above_hull_meV_per_atom": 41, "magnetic_order": "none"}, "notes_on_the_results": {"notes": ["The remaining notes are on the crystal's structure and ground state.", "Another structure of this formula, one built by analogy with a form of EuIn₄, in space group C2/m, lies 26 meV per atom below the crystal."]}, "run_times": {"this_property": ["Our DFT code, r²SCAN single point with Bader charges (10 atoms, 320 k-points): 32 s on 4 vCPUs (AMD EPYC)."]}}